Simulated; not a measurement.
{"formula": "TiV3(PO4)6", "space_group": "R3", "property": "relaxed structure and formation energy", "method": {"name": "r²SCAN+U (U = 1.4 eV on Ti and 1 eV on V)", "program": "dft", "known_error": "On oxides and halides with a U in our tests, it missed measured formation enthalpies by 0.03 eV per atom and volumes by 1% on average. Its competing phases and elements may have used one too. Put on one zero, their energies agreed within 0.13 meV per atom in nine of ten, but about one magnetic run in fifty ended in another state."}, "notes": ["A learned potential took the relaxation's first steps, and DFT finished it. No distortion of lower symmetry was looked for, except any that an order of spins or orbitals brings, so the crystal may be unstable against one.", "The hull is built from a list of measured and predicted phases of these elements, in the same method. Most of those were relaxed by a learned potential and then loosely by DFT, which in a few left the potential's cell as it was.", "The energies of the metals with a U, and of O₂, F₂ and Cl₂, each have a shift that is fitted to measured formation enthalpies.", "A label such as V1 counts that element's sites, in the structure's order.", "The formation energy is relative to Ti's fitted energy, V's fitted energy, black P (measured enthalpies usually start from red P or else from white P, which lies higher) and O₂'s fitted energy.", "Our list of phases has no other structure of this formula, so none was compared.", "The relaxed crystal is itself among the listed phases, one from the Materials Project.", "In our tests on six oxides and oxyhalides of Ti or V with one d electron, the gap in r²SCAN with a U was 0.1 to 0.7 eV too narrow in three, but about 0.8 too wide in the three whose measured gaps are only 0.1 to 0.2 eV.", "r²SCAN+U can choose the wrong magnetic order, or give one to a crystal that really has none.", "A U can give moments to a compound with one d electron that really has none, as it does the metal SrVO₃, and VO₂, whose ions really pair."], "caution": "Some of these results are doubtful; see the notes after them.", "values": {"formation_energy_eV_per_atom": -2.495, "energy_above_hull_meV_per_atom": 29, "band_gap_eV": 0.73, "gap_is_direct": true, "least_direct_gap_eV": 0.73, "density_g_per_cm3": 2.94, "volume_Å3_per_atom": 12.78, "magnetic_order": "ferromagnetic", "kind_of_order_is_decided_in_this_method": false, "net_moment_μB_per_formula_unit": 1.0, "dimensions_of_bonding": 3, "is_polar": true, "nearest_neighbours_Å": {"P–O": 1.52, "V–O": 1.82, "Ti–O": 1.93}, "neighbours": {"Ti": "6 O (3 at 1.93 and 3 at 1.96 Å) [TiO₆ octahedron]", "V1 and V2": "6 O at 1.82 to 1.88 Å [VO₆ octahedron]", "V3": "6 O (3 at 1.91 and 3 at 1.92 Å) [VO₆ octahedron]", "P1 and P2": "4 O at 1.52 to 1.55 Å", "O1, O3, O4, O5, O7 and O8": "1 P at 1.52 to 1.55 Å and 1 V at 1.82 to 1.92 Å (P–O–V 145 to 159°)", "O2 and O6": "1 P at 1.52 Å and 1 Ti at 1.93 to 1.96 Å (P–O–Ti 146 to 148°)"}, "lowest_mixture_of_other_formulas": [{"formula": "VO(PO4)", "space_group": "P4/n", "share_of_atoms": 0.412, "formation_energy_eV_per_atom": -2.397, "structure_is_from": "the Materials Project"}, {"formula": "TiP2O7", "space_group": "P2_1/c", "share_of_atoms": 0.294, "formation_energy_eV_per_atom": -2.761, "structure_is_by_analogy": true}, {"formula": "VP2O7", "space_group": "P-1", "share_of_atoms": 0.294, "formation_energy_eV_per_atom": -2.462, "structure_is_from": "Alexandria"}], "energy_above_that_mixture_meV_per_atom": 29}, "structure": {"cell": {"a": 8.379, "c": 21.439}, "sites": [["Ti", "3a", 0, 0, 0.0004], ["V", "3a", 0, 0, 0.2209], ["V", "3a", 0, 0, 0.4986], ["V", "3a", 0, 0, 0.7181], ["P", "9b", 0.0024, 0.2827, 0.1097], ["P", "9b", 0.0576, 0.673, 0.277], ["O", "9b", -0.0018, 0.8183, 0.5503], ["O", "9b", 0.0604, 0.2107, 0.0544], ["O", "9b", 0.0589, 0.2103, 0.7681], ["O", "9b", 0.0035, 0.8235, 0.2692], ["O", "9b", 0.153, 0.4875, 0.1179], ["O", "9b", 0.1791, 0.7286, 0.6181], ["O", "9b", 0.1541, 0.4816, 0.8363], ["O", "9b", 0.1841, 0.7283, 0.3334]], "relaxed_in": "r²SCAN+U (U = 1.4 eV on Ti and 1 eV on V)", "before_relaxation": {"source": "a calculated one from the Materials Project", "space_group": "R3", "cell": {"a": 8.556, "c": 21.682}, "sites": [["Ti", "3a", 0, 0, 0], ["V", "3a", 0, 0, 0.2198], ["V", "3a", 0, 0, 0.5017], ["V", "3a", 0, 0, 0.7204], ["P", "9b", 0.0008, 0.2837, 0.1103], ["P", "9b", 0.0533, 0.6689, 0.2766], ["O", "9b", 0.0228, 0.8286, 0.5522], ["O", "9b", 0.0283, 0.1986, 0.0528], ["O", "9b", 0.031, 0.1931, 0.7694], ["O", "9b", 0.0331, 0.8396, 0.2691], ["O", "9b", 0.1635, 0.4728, 0.1179], ["O", "9b", 0.1627, 0.6945, 0.6168], ["O", "9b", 0.1683, 0.4701, 0.835], ["O", "9b", 0.1696, 0.6997, 0.3349]]}}, "notes_on_the_results": {"notes": ["Through its 6 O, Ti shares corners with 6 P. Through its 6 O, each V shares corners with 6 P. Through its 4 O, each P shares corners with 1 Ti and 3 V.", "Without a learned potential's first steps, DFT ends in a similar structure, which isn't clearly lower.", "The magnetic order is undecided, since the lowest states are too close to rank with confidence. The spins lie 8.4 Å or more apart and hardly couple, so they would be paramagnetic at all but the lowest temperatures.", "Occupations of the d shells' natural orbitals, out of 1 for each spin, with U = 1.4 eV on Ti and 1 eV on V: Ti, 0.27 × 2, 0.16 × 3 in both spins; V1, 0.34 × 2, 0.29 × 3 in both spins; V2, majority 0.34 × 2, 0.30, 0.28 × 2 and minority 0.33 × 2, 0.28 × 2, 0.27; V3, majority 0.97, 0.31 × 2, 0.21 × 2 and minority 0.28 × 2, 0.17 × 2, 0.12.", "The electrons with a U may settle in several states, and this is the lowest that a search found in this cell.", "The band gap is direct, at a point near k = (0.34, −0.21, 0.32). Both edges of the gap belong to the majority spin. Here k is in the reciprocal axes of the conventional cell."]}, "run_times": {"relaxation_and_ground_state": ["The learned potential PET-OMat, first guess at the structure, which DFT may not use (34 atoms): 9 s on 4 vCPUs (Intel Xeon).", "r²SCAN+U single point, 24 runs: from 11 s (34 atoms, 50 k-points, light settings) to 5.2 min (68 atoms, 60 k-points, spin-polarised) on 16 vCPUs (AMD EPYC), summing to 21 min.", "r²SCAN+U single point, 4 runs (34 atoms, 16 k-points, spin-polarised, light settings): 19 to 21 s each on 4 vCPUs (AMD EPYC), summing to 79 s.", "r²SCAN+U search for the lowest filling of the orbitals, 4 runs (34 atoms, 9 k-points, spin-polarised, light settings): 22 s to 5.3 min each on 4 vCPUs (AMD EPYC), summing to 11 min.", "r²SCAN+U relaxation, 7 runs (34 atoms): from 23 s (98 k-points, 2 steps) to 68 s (50 k-points, spin-polarised, 10 steps) on 16 vCPUs (AMD EPYC), summing to 4.2 min.", "r²SCAN+U single point with band energies, 2 runs (34 atoms, 98 k-points, spin-polarised): 71 s (bands at 70 k-points) and 77 s (bands at 35 k-points) on 16 vCPUs (AMD EPYC).", "Together these used 8.3 vCPU-hours."]}}